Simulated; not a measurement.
{"formula": "VSe2", "space_group": "P-6m2", "property": "relaxed structure and formation energy", "method": {"name": "r²SCAN+rVV10", "program": "dft", "known_error": "On layered crystals in our tests, it missed measured formation enthalpies by 0.08 eV per atom and volumes by 1.9% on average. Its competing phases and elements may have used any of our builds. Put on one zero, their energies agreed within 0.13 meV per atom in nine of ten, but about one magnetic run in fifty ended in another state."}, "notes": ["The hull is built from a list of measured and predicted phases of these elements, in the same method. Most of those were relaxed by a learned potential and then loosely by DFT, which in a few left the potential's cell as it was.", "In our tests the cohesive energies of 22 transition metals missed by 0.4 eV per atom on average, and a compound carries its elements' errors in proportion.", "A label such as V1 counts that element's sites, in the structure's order.", "The formation energy is relative to bcc V and trigonal Se.", "r²SCAN+rVV10 can choose the wrong magnetic order, or give one to a crystal that really has none."], "caution": "Some of these results are doubtful; see the notes after them.", "structure": {"cell": {"a": 3.337, "c": 25.548}, "sites": [["V", "1a", 0, 0, 0], ["V", "1d", "1/3", "2/3", 0.5], ["V", "2g", 0, 0, 0.2498], ["Se", "2g", 0, 0, 0.4381], ["Se", "2h", "1/3", "2/3", 0.0619], ["Se", "2i", "2/3", "1/3", 0.188], ["Se", "2i", "2/3", "1/3", 0.3118]], "relaxed_in": "r²SCAN+rVV10", "before_relaxation": {"source": "a guess, made by putting other elements into another crystal's structure, and relaxing or resizing it with learned potentials", "space_group": "P-6m2", "cell": {"a": 3.333, "c": 29.289}, "sites": [["V", "1a", 0, 0, 0], ["V", "1d", "1/3", "2/3", 0.5], ["V", "2g", 0, 0, 0.2281], ["Se", "2g", 0, 0, 0.4457], ["Se", "2h", "1/3", "2/3", 0.0541], ["Se", "2i", "2/3", "1/3", 0.174], ["Se", "2i", "2/3", "1/3", 0.2824]]}}, "values": {"formation_energy_eV_per_atom": -0.851, "energy_above_hull_meV_per_atom": 6, "cohesive_energy_eV_per_atom": 4.3, "band_gap_eV": 0.27, "gap_is_direct": false, "least_direct_gap_eV": 0.54, "density_g_per_cm3": 5.63, "volume_Å3_per_atom": 20.53, "magnetic_order": "ferrimagnetic", "kind_of_order_is_decided_in_this_method": false, "net_moment_μB_per_formula_unit": 0.0, "dimensions_of_bonding": 2, "is_polar": false, "nearest_neighbours_Å": {"V–Se": 2.49}, "neighbours": {"V1, V2 and V3": "6 Se at 2.49 Å and 6 V at 3.34 Å [VSe₆ trigonal prism]", "Se1, Se2, Se3 and Se4": "3 V at 2.49 Å"}, "lowest_mixture_of_other_formulas": [{"formula": "V5Se8", "space_group": "C2/m", "share_of_atoms": 0.747, "formation_energy_eV_per_atom": -0.987, "structure_is_from": "the Materials Project"}, {"formula": "V2Se9", "space_group": "C2/c", "share_of_atoms": 0.253, "formation_energy_eV_per_atom": -0.471, "structure_is_from": "the Materials Project"}], "energy_above_that_mixture_meV_per_atom": 6}, "notes_on_the_results": {"notes": ["DFT reaches this structure both by itself and after a learned potential has taken the relaxation's first steps. No distortion of lower symmetry was looked for, except any that an order of spins or orbitals brings, so the crystal may be unstable against one.", "The crystal's relaxation moved far from the starting structure.", "Through its 6 Se, each V shares edges with 6 V.", "The strongest bonds, judged by their lengths, form layers, and the shortest contact between those is Se–Se at 3.75 Å.", "Another structure of this formula, one built by analogy with a form of TaSe₂, in space group R3m, is level with the crystal, and has nearly the same volume.", "Another structure of this formula, one from the Materials Project in space group P-3m1, lies 5 meV per atom above the crystal, which counts as a tie, and has nearly the same volume.", "The magnetic order is undecided, since the lowest states are too close to rank with confidence. Its opposed V moments are equal, as in an antiferromagnet, and it counts as ferrimagnetic only because no symmetry relates their sites.", "The band gap is indirect, from Γ to H. Both edges of the gap belong to the spin of the positive moments. The least direct gap within one spin lies at K.", "Calculated moments can open a gap as narrow as this crystal's in one that is really a metal, as r²SCAN's do in TaSe₂, though a real gap may also be wider."]}, "run_times": {"relaxation_and_ground_state": ["The learned potential PET-OMat, first guess at the structure, which DFT may not use (12 atoms): 10 s on 4 vCPUs (AMD EPYC).", "r²SCAN+rVV10 single point, 8 runs (12 atoms): from 15 s (49 k-points, spin-polarised) to 27 s (162 k-points, spin-polarised, light settings) on 4 vCPUs (AMD EPYC), summing to 2.9 min.", "r²SCAN+rVV10 single point, 15 runs (spin-polarised): from 10 s (12 atoms, 162 k-points, light settings) to 1.9 min (48 atoms, 72 k-points, light settings) on 16 vCPUs (AMD EPYC), summing to 7.5 min.", "r²SCAN+rVV10 relaxation, 6 runs (12 atoms, spin-polarised): from 9 s (49 k-points, 2 steps) to 28 s (81 k-points, 9 steps) on 16 vCPUs (AMD EPYC), summing to 1.8 min.", "r²SCAN+rVV10 single point with band energies, 3 runs (12 atoms, 242 k-points, spin-polarised): from 16 s (bands at 12 k-points) to 34 s (bands at 79 k-points) on 16 vCPUs (AMD EPYC), summing to 68 s.", "Together these used 3.0 vCPU-hours."]}}